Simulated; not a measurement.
{"formula": "Ca3Pd4Ga7", "space_group": "C2/m", "property": "optical response and colour of a metal", "method": {"name": "r²SCAN", "program": "dft", "known_error": "In our tests on 21 metals, its reflectance near 633 nm missed the measured one by 4 percentage points in the median, but by 19 to 28 in copper, TiN and AuAl₂, and in an earlier test by 38 in VN."}, "notes": ["The spectrum is that of independent particles, without local fields or spin–orbit coupling. The free electrons' damping isn't calculated, but taken as 0.1 eV. The transitions between bands are smeared by 0.1 eV, and their lifetimes, which would smooth peaks and dips, are left out.", "A reflectance is a flat surface's at normal incidence, and the colour is that of its mirror reflection in daylight. They and ε are means over polarisations. The film is free-standing and has that mean ε, and the sunlight is AM1.5G. The sphere is far smaller than the wavelength, and a value for a range is a mean over photon energy.", "The lowest plasmon is taken as the first energy at which ε₁ rises through zero with an ε₂ under 2, or under 5 if that zero is sharp. The strongest peak of energy loss can lie far higher. Over 8 eV ε₁ often grazes zero, so the plasmon can be many eV wide, and another zero could have counted. Its energy hasn't been tested against measurement."], "values": {"unscreened_plasma_energy_of_free_electrons_eV": 4.02, "least_unscreened_plasma_energy_over_polarisations_eV": 3.08, "polarisation_of_plasmon_and_onset": "in the direction in which the crystal conducts best", "lowest_plasmon_eV": 13.08, "interband_onset_eV": null, "reflectance_percent": {"450 nm": 62, "550 nm": 67, "633 nm": 67, "650 nm": 66}, "permittivity_at_633_nm": {"ε1": -12, "ε2": 21}, "interband_ε2": {"0.5 eV": 96, "0.75 eV": 69, "1 eV": 48, "1.25 eV": 33, "1.5 eV": 26, "2 eV": 19, "3 eV": 8.0, "5 eV": 5.3}, "plasmonic_quality_−ε1/ε2_at_633_nm": 0.58, "colour_CIELAB": {"L*": 85, "a*": -1, "b*": 3, "C*": 4}, "sunlight_absorbed_by_an_opaque_piece_percent": 31, "daylight_through_a_10_nm_film_percent": 24, "width_of_hyperbolic_range_eV": 0.0, "absorption_of_a_small_sphere_in_water_um2_per_um3": {"400 to 700 nm": 19, "700 to 1350 nm": 4.2}, "mean_interband_ε2_from_800_to_2500_nm": 51}, "structure": {"cell": {"a": 15.61, "b": 4.33, "c": 9.206, "beta": 123.69}, "sites": [["Ca", "2a", 0, 0, 0], ["Ca", "4i", 0.3039, 0, 0.3012], ["Pd", "4i", 0.1221, 0, 0.8438], ["Pd", "4i", 0.3377, 0, 0.7042], ["Ga", "2c", 0, 0, 0.5], ["Ga", "4i", 0.1452, 0, 0.4231], ["Ga", "4i", 0.322, 0, 0.9709], ["Ga", "4i", 0.4983, 0, 0.2883]], "relaxed_in": "r²SCAN", "starting_structure": "a calculated one from the Alexandria database"}, "ground_state": {"method": "r²SCAN", "program": "dft", "energy_above_hull_meV_per_atom": 34, "magnetic_order": "none"}, "notes_on_the_results": {"notes": ["The free electrons' plasma energy is 4.02 eV (5.0 along b, 3.7 nearly perpendicular to the bc plane and 3.1 at 8° from c). The plasmon is given for light polarised in the direction in which the crystal conducts best. With the transitions between bands, the lowest plasmon lies at 13.08 eV, where that polarisation's ε₁ rises through zero and ε₂, with the free electrons' part, is 0.76.", "For light polarised in the direction in which the crystal conducts best, the ε₂ of the transitions between bands is already over 1 at 0.3 eV, the lowest energy that is looked at, so no onset is given. A clear window, in which it stays under 1 just above the plasmon, is looked for only where the plasmon lies under 5 eV.", "At 633 nm, by axis, ε is −15 + 19i along b, −15 + 24i at 24° from a and −5.5 + 19i at 58° from c. Depending on the polarisation, the reflectance runs from 59 to 71%, a contrast of 12 points.", "The absorption of a small sphere of it in water has no strong, clear peak between 0.5 and 5 eV, but rises to 89 μm² per μm³ by 5 eV. The sphere's plasmon needs ε₁ near −3.5 and a small ε₂."]}, "run_times": {"this_property": ["r²SCAN single point with independent-particle optics (14 atoms, 240 k-points, 120-point k-mesh for the optics, 209 bands, k·p interpolation between the k-points): 78 s on 16 vCPUs (AMD EPYC)."]}}